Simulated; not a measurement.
{"formula": "CeCuSn", "space_group": "P6_3/mmc", "property": "surface energy and work function", "of": {"face": "(1 0 -1 0)", "termination": "half a plane of Ce, with CuSn at 1.31 Å beneath it as cut"}, "method": {"name": "r²SCAN on a slab", "program": "dft"}, "notes": ["The cut leaves half of one plane on each side, and a face that ends in a whole plane can have very different values.", "The cut breaks 16.1 Ce–Cu (3.33 Å), 16.1 Ce–Sn (3.33 Å) and 5.4 Cu–Sn (2.62 Å) bonds per nm², for the two new faces together.", "The slab is bare and stoichiometric. A learned potential (PET-OMat) chose its cut and starting positions, from which r²SCAN relaxed it, with its middle held.", "The values leave out spin–orbit coupling.", "The remaining notes are on the crystal's structure and ground state.", "A real form can lie above another if it is made at high pressure or temperature. DFT can also misrank two forms, as r²SCAN puts rutile above anatase, and hcp Co above bcc.", "r²SCAN leaves the 4f electron of trivalent Ce at the Fermi level, which can make an insulator a metal. A partly filled 4f shell has several states in r²SCAN, and a calculation can end in one that is up to 0.1 eV per atom above the lowest.", "r²SCAN can give a metal moments that are too large, or that the real one lacks, and can choose the wrong order."], "caution": "Some of these results are doubtful; see the notes after them.", "structure": {"cell": {"a": 4.533, "c": 8.24}, "sites": [["Ce", "2a", 0, 0, 0], ["Cu", "2c", "1/3", "2/3", 0.25], ["Sn", "2d", "1/3", "2/3", 0.75]], "relaxed_in": "r²SCAN", "starting_structure": "a calculated one from the Materials Project", "slab": {"atoms": 18, "thickness_A": 11.8, "surface_cell": {"a": 4.53, "b": 8.24, "gamma": 90.0}}}, "values": {"surface_energy_J_per_m2": null, "work_function_eV": null}, "ground_state": {"method": "r²SCAN", "program": "dft", "energy_above_hull_meV_per_atom": 9, "magnetic_order": "ferromagnetic", "kind_of_order_is_decided_in_this_method": false}, "notes_on_the_results": {"notes": ["Those differ slightly, which adds to the error of any difference between the runs, and can by itself fail a check.", "The slab, or the cell that it's set against, may not have kept the crystal's state of spins and orbitals. So its figures are unreliable, and none is given as a value.", "The remaining notes are on the crystal's structure and ground state.", "The crystal lies 9 meV per atom above another structure of this formula, one from OQMD in space group F-43m.", "The magnetic order is undecided, since the lowest states are too close to rank with confidence."], "on_the_method": {"known_error": "None applies, since it gives no value."}}, "run_times": {"this_property": ["The learned potential PET-OMat, first guess at the structure, which DFT may not use (6 atoms): 11 s on 4 vCPUs (AMD EPYC).", "The learned potential PET-OMat, screening and relaxations of candidate slabs, 3 runs (at most 96 atoms): from 37 s (1 face) to 3.8 min (13 faces) on 16 vCPUs, summing to 5.8 min.", "r²SCAN relaxation in a fixed cell, 3 runs (spin-polarised, cell with vacuum): from 4.7 min (12 atoms, 64 k-points, 7 steps) to 1.7 h (18 atoms, 40 k-points, 6 steps) on 16 vCPUs, summing to 2.3 h.", "r²SCAN relaxation in a fixed cell (24 atoms, 40 k-points, spin-polarised, cell with vacuum, 6 steps): 49 min on 32 vCPUs (AMD EPYC).", "r²SCAN single point, with its SCF unconverged, 3 runs (spin-polarised, cell with vacuum): from 17 min (18 atoms, 84 k-points) to 20 min (24 atoms, 84 k-points) on 16 vCPUs (AMD EPYC), summing to 55 min.", "r²SCAN single point, 3 runs (spin-polarised, cell with vacuum): from 24 min (18 atoms, 84 k-points) to 61 min (24 atoms, 84 k-points) on 32 vCPUs, summing to 2.2 h.", "r²SCAN single point, 2 runs (12 atoms, spin-polarised): 4.7 min (672 k-points) and 11 min (144 k-points, cell with vacuum) on 16 vCPUs (AMD EPYC).", "r²SCAN single point, 2 runs (6 atoms, spin-polarised): 2.3 min (1,152 k-points) and 10 min (1,428 k-points) on 4 vCPUs (AMD EPYC).", "r²SCAN single point (6 atoms, 1,380 k-points, spin-polarised): 4.2 min on 4 vCPUs (AMD EPYC).", "r²SCAN relaxation in a fixed cell, with its SCF unconverged, 2 runs (40 k-points, spin-polarised, cell with vacuum): 10 min (18 atoms) and 13 min (24 atoms) on 16 vCPUs (AMD EPYC).", "Together these used 160 vCPU-hours.", "These runs were for 4 cuts of its faces together."]}}